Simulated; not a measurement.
{"formula": "Nb2Fe3Ru", "space_group": "P6_3/mmc", "property": "plasma frequency and Fermi velocity", "method": {"name": "r²SCAN", "program": "The DFT code and BoltzTraP2 26.3.1", "known_error": "In our tests on 28 metals, its plasma frequencies missed the measured ones by 13% in the median and were mostly too high, most of all in the magnets Fe and FeSn, at 1.7 and 2.6 times the measured."}, "notes": ["BoltzTraP2 interpolated the bands from 675 irreducible k-points. The sums over the Fermi surface are at 300 K, without spin–orbit coupling. The plasma frequency is Drude's, unscreened. All electrons are taken to have one mean free path λ, which isn't calculated. Correlations that make electrons heavier are left out.", "These are the figures of the magnetic order that is given, and can change much with that order.", "The remaining notes are on the crystal's structure and ground state.", "r²SCAN puts the magnetic metals Cr, Fe and Co too low in energy beside many of their compounds, so one that has been made can seem unstable, most of all where that element is among its competing phases.", "r²SCAN can give a metal moments that are too large, or that the real one lacks, and can choose the wrong order."], "values": {"plasma_frequency_eV": 2.05, "rms_fermi_velocity_1e5_m_per_s": 1.54, "resistivity_times_mean_free_path_1e-16_ohm_m2": 19.5, "lowest_plasma_frequency_eV": 1.75, "highest_plasma_frequency_eV": 2.55, "resistivity_times_mean_free_path_along_best_axis_1e-16_ohm_m2": 12.9, "resistivity_times_mean_free_path_along_worst_axis_1e-16_ohm_m2": 26.2}, "structure": {"cell": {"a": 4.896, "c": 8.168}, "sites": [["Nb", "4f", "1/3", "2/3", 0.0579], ["Fe", "6h", 0.8281, 0.6562, 0.25], ["Ru", "2a", 0, 0, 0]], "relaxed_in": "r²SCAN", "starting_structure": "a calculated one from the Alexandria database"}, "ground_state": {"method": "r²SCAN", "program": "dft", "energy_above_hull_meV_per_atom": 54, "magnetic_order": "antiferromagnetic"}, "notes_on_the_results": {"notes": ["The plasma frequency is 1.75 eV in the ab plane and 2.55 along c, with a root mean square of 2.05. On their own k-mesh, these sums have 0.96 states per eV and atom at the Fermi level.", "The resistivity times λ is 26.2 × 10⁻¹⁶ Ω m² in the ab plane and 12.9 along c, with a harmonic mean of 19.5."]}, "run_times": {"this_property": ["r²SCAN single point with band energies, 8 runs (12 atoms, 600 k-points, spin-polarised): from 22 s (bands at 56 k-points) to 75 s (bands at 280 k-points) on 16 vCPUs, summing to 7.4 min.", "BoltzTraP2, band interpolation and Boltzmann transport, 4 runs (12 atoms, 20 bands): from 8 s (120 irreducible k-points) to 19 s (675 irreducible k-points) on 4 vCPUs (AMD EPYC), summing to 46 s.", "Together these used 2.0 vCPU-hours."]}}